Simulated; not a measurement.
{"property": "capture of carriers at a defect's level", "host": "monoclinic HfO₂", "formula": "HfO2", "space_group": "P2_1/c", "defect": "vanadium (V, which isn't a vacancy) on a site of Hf", "symbol": "V_Hf", "level": "(0/-1)", "series": ["Capture at the levels of V_Hf in monoclinic HfO₂", "Capture at the (0/-1) level of V_Hf in monoclinic HfO₂, alone and with a neighbouring defect", "Capture at the (0/-1) level of defects on a site of Hf in monoclinic HfO₂", "Capture at the (0/-1) level of V on a cation's site, in several hosts"], "method": "Every value is calculated by DFT, and not measured, in our plane-wave PAW DFT code. Each is under its method's name: the screened hybrid HSE06; DD-r²SCAN, which is r²SCAN with a share of 1/ε∞ = 0.22 of unscreened exact exchange; the middle-range hybrid HISS; or plain r²SCAN, whose gap is too narrow. The cell has 144 sites, on r²SCAN's lattice, with one mean-value k-point and smooth cutoffs centred on 510 eV (HSE06 and HISS) and 540 eV (DD-r²SCAN and r²SCAN). Each charge's start came from a search of many sites, shapes and spins in r²SCAN and HSE06. HSE06 relaxed those starts. To find two states that a downhill path joins, one charge's structure is then given the other charge and relaxed. Each method relaxed both states at those spins, and followed each along the line through the minima, with closed shells kept unpolarised. Lower electronic states were searched for at both minima's structures, and not at the other points. The points take a looser SCF tolerance than the default, which moved a test's energy by under 0.2 meV. Where the carrier leaves its orbital on the defect, the difference of the two curves is extended as a straight line. Levels have Kumagai and Oba's correction (Phys. Rev. B 89, 195205), and count from that method's own band edges. The ions beyond the cell are added, as a second vibration that a point charge displaces, to the relaxation energies, Huang–Rhys factors, light, barriers and cross-sections. Cross-sections follow Alkauskas, Yan and Van de Walle (Phys. Rev. B 90, 075202), on each method's anharmonic curves. All take HSE06's electron–phonon coupling with the bands within 26 meV of the edge, uncorrected for the cell's charge, and a point charge's Sommerfeld factor at HSE06's harmonic mean mass. That analysis is by our own code. There is no spin–orbit coupling, dispersion term, vibrational entropy or narrowing of the gap by vibrations.", "lab_check": {"result": "This kind missed most of the marks that were set before it was compared with measurements. Only its levels passed. The figures are HSE06's, mostly for Si, Ge and GaN, and no gate oxide or silicon nitride was checked.", "levels": "Passed in HSE06 and DD-r²SCAN, and missed in the other two. 55 of 57 were found, and missed by 0.13 eV on average (10% of the gap), and by up to 0.67. DD-r²SCAN's missed by 0.13, HISS's by 0.18 and r²SCAN's by 0.28. Differences within a host missed by 0.14 eV, which is 90% of their mean size, though those over 0.2 eV had the right sign in 93% of pairs. The only three in oxides (Ga₂O₃ and ZnO) were all about 0.4 eV too shallow (34 to 71% of their depth). HSE06's gaps of GaN and AlN are 8% too narrow, and the other hybrids' 5 to 16% too wide. Oxides' gaps may be further off.", "relaxation_energies": "Missed. 20 were too large by 0.17 eV on average (53% of the measured mean), as an offset and not a factor, and the other hybrids' were larger still. In GaN about 0.07 eV of that comes from how the measured ones are defined. Changes within a host were good to 28%, and those over 0.1 eV had the right sign in 96% of pairs. Ten phonon energies were 37% too low, largely as they leave out the ions beyond the cell.", "light": "Missed. All 16 energies were too low, by 0.45 eV on average (17%; DD-r²SCAN's missed by 12% and HISS's by 11%) and by up to 1.3 in ZnO, though changes over 0.2 eV within a host all had the right sign. Ten widths in GaN were within 11% on average, but their order was unreliable.", "cross_sections": "Missed badly. 30 of 44 got a value. The 16 that release under three times their relaxation energy were off by a median factor of 10, and by up to 10⁵. The other 14 were off by a median factor of about 6,000, and by up to 10¹⁰ or more, nearly all too low, as were all 7 at attractive centres.", "barriers": "Missed. The cross-sections' own had a value for only 11, which missed by 0.02 eV on average, or as much as their size. Of the 16 classical barriers on the curves, 8 were under 0.1 eV, and the rest were 0.12 to 2.3 eV. So a high barrier or a small cross-section here doesn't show that the real capture is slow."}, "known_error": "A random sample, of 69 levels of 25 defects, was repeated in HSE06 in a cell about twice as large, at one k-point. In gaps over 2 eV the levels moved by 0.3% of the gap on average, the relaxation energies by 1.5% of their mean and the barriers by 5% of theirs. In narrower gaps those were 1.3%, 7% and 27%, the last mostly in a few cases. Cross-sections typically moved under twofold, but at worst by over 10⁵ (in Ge). By the later, fuller set of those repeats, about one in nine distances between the minima, and one in seven Huang–Rhys factors, moved by 10% or more. Searching 26 crossings in all coordinates changed their barriers by about 20% of their mean, and lowered 5 by over 0.1 eV. In a small cell, VASP's HSE06 repeated 172 sums of the two relaxation energies to 0.3% of their mean in the wider gaps, and to 0.5% in the narrower. In one more it ended in another electronic state, and was 55% higher. A barrier that rests on an extended curve is rough. Searching 47 defects again, with three times the random moves, found a state that was over 0.1 eV lower at 5 of their 154 stable charges (3%), all in oxides.", "definitions": "Q is the mass-weighted distance along the straight line from the higher charge's minimum (x = 0) to the lower's (x = 1). A charge's relaxation energy is its energy at the other's structure above its own minimum. Its phonon energy is from the cell's curvature along Q about that minimum, and its Huang–Rhys factor counts the phonons in its relaxation. A barrier on the curves is the least classical energy at which the two states meet, with the carrier at its band's edge. Tunnelling or a crossing off the line can make a real activation energy far lower, and a repulsive centre's field adds to it. Marcus's is (released − λ)²/4λ, for the mean relaxation energy λ, where the two are within twofold. A capture is inverted if it releases more than the final charge's relaxation energy. Light's energies are vertical ones, between the level and that band's edge. They're given where they lie in the gap and both charges keep the carrier on the defect, and don't show that it glows. A width is at half height, for a Gaussian. It takes one vibration along the line for all those in the cell, and so is narrower than they would give wherever soft and stiff ones both take part. A cross-section is for direct capture by many phonons alone, into one final structure, and is the coefficient over √(3kT/m), with the density-of-states mass. It leaves out capture through excited or hydrogen-like states, other vibrations, Auger capture and light, so a real one can be far larger. The carrier is taken to be in its band, though many oxides trap holes by themselves. A host's atom between the sites, with an empty site beside it, has sometimes just swung aside by about 1 Å, with its bonds whole. A small v is a vacancy.", "notes_with_values_in_HSE06_unless_they_name_another_method": ["In this host HSE06 traps a hole with no defect, about 0.11 eV from its band's edge. So a defect binds one only by as much as its level is deeper than that."], "band_gap_eV": {"HSE06": 5.72, "DD-r²SCAN": 6.58, "HISS": 6.58, "r²SCAN": 4.59}, "level_above_valence_band_eV": {"HSE06": 2.47, "DD-r²SCAN": 2.65, "HISS": 2.59, "r²SCAN": 2.07}, "distance_between_the_minima_u½Å": {"HSE06": 2.05, "DD-r²SCAN": 2.11, "HISS": 2.1, "r²SCAN": 1.91}, "longest_move_of_an_atom_Å": {"HSE06": 0.14, "DD-r²SCAN": 0.14, "HISS": 0.14, "r²SCAN": 0.12}, "part_of_each_relaxation_energy_from_ions_beyond_the_cell_eV": 0.28, "states": [{"charge": 0, "net_spin_μB": 1, "structure_in_HSE06": "One V lies on a 7-fold site of Hf, with 7 O at 1.82 to 2.35 Å.", "relaxation_energy_eV": {"HSE06": 1.06, "DD-r²SCAN": 1.09, "HISS": 1.16, "r²SCAN": 0.94}, "phonon_energy_meV": {"HSE06": 42, "DD-r²SCAN": 42, "HISS": 44, "r²SCAN": 41}, "Huang_Rhys_factor": {"HSE06": 22.0, "DD-r²SCAN": 23.0, "HISS": 23.0, "r²SCAN": 19.0}}, {"charge": -1, "net_spin_μB": 2, "structure_in_HSE06": "One V lies on a 7-fold site of Hf, with 7 O at 2.01 to 2.30 Å.", "relaxation_energy_eV": {"HSE06": 1.2, "DD-r²SCAN": 1.25, "HISS": 1.32, "r²SCAN": 1.05}, "phonon_energy_meV": {"HSE06": 41, "DD-r²SCAN": 41, "HISS": 42, "r²SCAN": 41}, "Huang_Rhys_factor": {"HSE06": 26.0, "DD-r²SCAN": 27.0, "HISS": 28.0, "r²SCAN": 22.0}}], "electron_capture": {"reaction": "V_Hf(0) + e⁻ → V_Hf(-1)", "centre": "neutral", "energy_released_eV": {"HSE06": 3.25, "DD-r²SCAN": 3.93, "HISS": 3.98, "r²SCAN": 2.51}, "barrier_rests_on_an_extended_curve_in": "HSE06, DD-r²SCAN, HISS and r²SCAN", "Marcus's_barrier_eV": {"HSE06": 1.0, "DD-r²SCAN": 1.62, "HISS": 1.52, "r²SCAN": 0.59}, "emitted_light_eV": {"HSE06": 2.06, "DD-r²SCAN": 2.68, "HISS": 2.66, "r²SCAN": 1.47}, "its_width_at_0_K_eV": {"HSE06": 0.61, "DD-r²SCAN": 0.62, "HISS": 0.64, "r²SCAN": 0.57}, "absorbed_light_that_frees_the_carrier_eV": {"HSE06": 4.31, "DD-r²SCAN": 5.02, "HISS": 5.14, "r²SCAN": 3.45}, "doubts_on_the_cross_section": "With the coupling at V_Hf(0) instead, HSE06 gives 3.7e-24 cm².", "direct_multiphonon_cross_section_at_300_K_cm²": {"HSE06": 1.1e-22, "DD-r²SCAN": "under 1e-24", "HISS": "under 1e-24", "r²SCAN": 1.1e-19}, "in_HSE06": {"coupling_eV_per_u½Å": 0.02, "coupling_taken_at": "V_Hf(-1)", "Sommerfeld_factor_at_300_K": 1.0, "coefficient_at_300_K_cm³_per_s": 1e-15, "cross_section_cm²": {"150 K": 1.3e-23, "450 K": 1.4e-21}, "its_activation_energy_near_300_K_eV": 0.14}}, "hole_capture": {"reaction": "V_Hf(-1) + h⁺ → V_Hf(0)", "centre": "attractive", "energy_released_eV": {"HSE06": 2.47, "DD-r²SCAN": 2.65, "HISS": 2.59, "r²SCAN": 2.07}, "barrier_rests_on_an_extended_curve_in": "HSE06, DD-r²SCAN, HISS and r²SCAN", "Marcus's_barrier_eV": {"HSE06": 0.4, "DD-r²SCAN": 0.46, "HISS": 0.37, "r²SCAN": 0.29}, "emitted_light_eV": {"HSE06": 1.41, "DD-r²SCAN": 1.56, "HISS": 1.44, "r²SCAN": 1.13}, "its_width_at_0_K_eV": {"HSE06": 0.52, "DD-r²SCAN": 0.53, "HISS": 0.54, "r²SCAN": 0.5}, "absorbed_light_that_frees_the_carrier_eV": {"HSE06": 3.66, "DD-r²SCAN": 3.9, "HISS": 3.91, "r²SCAN": 3.12}, "doubts_on_the_cross_section": "An attractive centre often captures much faster through its hydrogen-like states.", "direct_multiphonon_cross_section_at_300_K_cm²": {"HSE06": 5.9e-19, "DD-r²SCAN": 2.1e-19, "HISS": 1.9e-18, "r²SCAN": 3e-17}, "its_range_among_the_hybrids_in_decades": 1.0, "in_HSE06": {"coupling_eV_per_u½Å": 0.02, "coupling_taken_at": "V_Hf(0)", "Sommerfeld_factor_at_300_K": 15.0, "coefficient_at_300_K_cm³_per_s": 3.9e-12, "cross_section_cm²": {"150 K": 2.6e-19, "450 K": 2.3e-18}, "its_activation_energy_near_300_K_eV": 0.07}}, "agreement_between_methods": {"the_level_lies": {"in the gap's lower half": "HSE06, DD-r²SCAN, HISS and r²SCAN"}, "the_lower_barrier_on_the_curves_is": {"the hole's": "HSE06, DD-r²SCAN, HISS and r²SCAN"}, "the_electron's_capture_is": {"inverted": "HSE06, DD-r²SCAN, HISS and r²SCAN"}, "the_hole's_capture_is": {"inverted": "HSE06, DD-r²SCAN, HISS and r²SCAN"}, "range_of_λ_among_the_hybrids_as_percent_of_its_mean": 10}, "atoms_in_HSE06": {"orbital_that_takes_the_carrier": "By Löwdin's projections at x = 0.5 and one k-point, which can make like atoms differ, it has 78% on V1 (mostly d) and 7% on O1 (mostly p), and 0% on the half of the atoms that is furthest from the defect.", "bonds_and_near_distances_that_change_most_Å_from_0_to_-1": ["O1–V1 1.822 → 2.037", "O2–V1 1.866 → 2.006", "O1–Hf2 2.149 → 2.019", "O6–V1 2.329 → 2.212", "Hf1–O1 2.189 → 2.090", "O3–V1 1.942 → 2.040"], "columns": "atom | place at x = 0, in Å from the defect's middle | move to x = 1, in Å | moments at x = 0 and 1, in μB | Bader charges likewise", "nearest_atoms": ["V1 | 0.00 0.00 0.00 | -0.12 0.07 0.00 | 0.97 1.83 | 2.27 2.02", "O1 | 0.98 -1.35 -0.73 | 0.06 -0.06 -0.05 | -0.01 0.03 | -1.24 -1.33", "O3 | 0.62 -0.59 1.74 | 0.00 -0.02 0.04 | 0.01 0.01 | -1.28 -1.33", "O5 | -0.73 1.48 -1.43 | -0.03 0.05 -0.05 | 0.01 0.01 | -1.37 -1.39", "O6 | -1.20 1.63 1.16 | -0.01 0.00 -0.02 | 0.00 0.01 | -1.38 -1.39", "O7 | -1.27 -1.00 -1.71 | -0.01 0.02 0.03 | 0.00 0.00 | -1.37 -1.39", "Hf1 | 0.28 -2.07 -2.67 | 0.03 0.02 0.05 | 0.00 0.01 | 2.77 2.76", "Hf2 | 2.77 -2.52 -0.48 | -0.04 0.02 -0.02 | 0.00 0.01 | 2.77 2.76"]}, "curves_in_HSE06": {"columns": "x | Q in u½Å | the cell's energy in eV above its own minimum, of V_Hf(0) | of V_Hf(-1). Brackets mark a point that the curve leaves out, as one charge's electrons are changing their state there or before it, and a dash one that wasn't obtained.", "points": ["-1.48 | -3.03 | 2.644 | –", "-1.14 | -2.33 | 1.435 | –", "-0.78 | -1.60 | 0.627 | (3.066)", "-0.41 | -0.84 | 0.160 | 1.865", "0.00 | 0.00 | 0.000 | 0.912", "0.25 | 0.51 | 0.054 | 0.502", "0.50 | 1.03 | 0.207 | 0.218", "0.75 | 1.54 | 0.449 | 0.054", "1.00 | 2.05 | 0.772 | 0.000", "1.40 | 2.88 | 1.437 | 0.133", "1.86 | 3.81 | (2.382) | 0.595", "2.32 | 4.75 | – | 1.402", "2.80 | 5.73 | – | 2.611"]}, "host_crystal": {"primitive_cell_Å": ["5.1136 0.0000 -0.0068", "0.0000 5.1816 0.0000", "-0.8647 0.0000 5.2237"], "supercell_matrix": [[-1, 2, -1], [1, 2, 1], [2, -1, -1]], "nearest_image_Å": 12.4, "means_over_directions_in_r²SCAN": {"optical_permittivity": 4.55, "static_permittivity": 17.6, "mean_longitudinal_optical_phonon_meV": 83}, "masses_of_one_band_and_valley_in_HSE06": {"electron": {"density_of_states": 1.6, "harmonic_mean": 1.3}, "hole": {"density_of_states": 3.1, "harmonic_mean": 2.7}}}, "run_times": ["HSE06 relaxation and search for lower electronic states in our DFT code, 3 runs (144 atoms): 30 to 47 s each on one H200.", "HSE06 in our DFT code: both charges' relaxations, the points of both curves, and the searches for lower electronic states (144 atoms): 307 s on one H200.", "HSE06 relaxation of the perfect supercell, and band edges in the primitive cell, in our DFT code (144 atoms): 19 s on one H200.", "HSE06 electron–phonon couplings with the band edges in our DFT code (144 atoms): 225 s on one H200.", "DD-r²SCAN in our DFT code: both charges' relaxations, the points of both curves, and the searches for lower electronic states (144 atoms): 473 s on one H200.", "DD-r²SCAN relaxation of the perfect supercell, and band edges in the primitive cell, in our DFT code (144 atoms): 17 s on one H200.", "HISS in our DFT code: both charges' relaxations, the points of both curves, and the searches for lower electronic states (144 atoms): 407 s on one H200.", "HISS relaxation of the perfect supercell, and band edges in the primitive cell, in our DFT code (144 atoms): 49 s on one H200.", "r²SCAN in our DFT code: both charges' relaxations, the points of both curves, and the searches for lower electronic states (144 atoms): 1,384 s on 32 vCPUs (AMD EPYC).", "r²SCAN relaxation of the perfect supercell, and band edges in the primitive cell, in our DFT code (144 atoms): 20 s on 32 vCPUs (AMD EPYC)."]}